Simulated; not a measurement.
{"material": "amorphous Hf₅₃Ti₁₉Ta₁₈Zr₁₀ oxide", "nominal_atomic_percent": {"Hf": 17.15, "O": 67.64, "Ta": 5.83, "Ti": 6.15, "Zr": 3.24}, "how_its_cells_were_made": "The learned potential PET-MAD-S 1.6 cooled 6 melts of about 100 atoms (starting temperature 3800 to 4400 K) at 85 to 96 K/ps, with its pressure corrected to DFT's, to 45% of their starting temperature, and then to 300 K in a few ps. VASP, in r²SCAN+rVV10 without spin, then relaxed each glass's atoms and volume at 0 K. Springs kept the hot anions from pairing. So fast a quench leaves more disorder than a real glass has, and the composition may really crystallise or unmix.", "cells": 6, "density": {"method": "The volume that VASP's r²SCAN+rVV10 gave after the learned potential's quench.", "known_error": "It was 4% from the measured density (root mean square) in 45 oxide glasses and dense films.", "g_per_cm3": 7.75}, "thermal_conductivity": {"method": "Calculated by the harmonic theory of Allen and Feldman, in r²SCAN+rVV10 without spin, by our plane-wave PAW DFT code. That relaxed each cell's atoms again at its volume, to 0.003 eV/Å, and found its force constants by perturbation theory, at 500 eV and Γ. They were interpolated to 4×4×4 wavevectors, with the long-ranged forces of the Born charges. A mode's diffusivity sums its couplings to the others by the heat flux, and we gave that sum's delta function a Gaussian's standard deviation of 1.1 to 1.2 meV, which is four spacings of the lower half of the modes. The modes have Bose–Einstein statistics, and the structure is frozen at every temperature. Anharmonicity, the long free paths of sound waves, any electrons' heat and a film's interfaces are left out.", "known_error": "It usually reads low, and it failed its check on films. For about 55 bulk oxide glasses at room temperature, it gave a median 0.8 of the measured value, and 0.65 to 1.1 for eight in ten. About a quarter of those were measured as diffusivities, which we multiplied by our own heat capacities. For 19 oxide and nitride films the median was 0.8 too, but that range was 0.5 to 1.6, and it predicted the changes between one laboratory's films no better than assuming none. In–Zn and In–Ga–Zn oxides read 0.45 to 0.75, and no oxide of Hf or Zr could be checked. Other temperatures are nearly unchecked, and the cold values can be much lower still, as Si₃N₄'s was at 100 K.", "numerical_tests": "In tests on three to fourteen oxide cells each, other k-points, a higher cutoff or HSE06 moved the value at 300 K by under 2%. Twice the atoms moved Al₂O₃'s by 2%, and SiO₂'s by −1 ± 8%. VASP's force constants, with our own sum, agreed within 3% in two cells.", "cautions": ["Some of these results are doubtful; see the notes after them."], "at_300_k_w_per_m_k": 0.828, "its_standard_error_over_the_cells": 0.02, "by_cell_at_300_k_w_per_m_k": {"1": 0.725, "2": 0.838, "3": 0.835, "4": 0.845, "5": 0.859, "6": 0.868}, "thermal_diffusivity_at_300_k_mm2_per_s": 0.334, "by_temperature_w_per_m_k": {"100 K": 0.395, "150 K": 0.552, "200 K": 0.673, "250 K": 0.763, "300 K": 0.828, "400 K": 0.913, "500 K": 0.961, "600 K": 0.99}, "notes_on_the_results": {"cautions": ["In cell 5, the Bragg reflections are near or over our limit for a glass, so there may be some crystalline order.", "In cell 6, some interpolated modes away from Γ are imaginary, and are left out."]}}, "minimum_thermal_conductivity": {"method": "Cahill and Pohl's formula, for comparison, with the speeds of sound from Voigt's averages of VASP's r²SCAN+rVV10 elastic constants. For those a learned potential proposed how the ions follow a strain.", "known_error": "For about 75 oxides and nitrides, the value at 300 K was a median 1.0 times the measured one, and 0.7 to 1.6 for eight in ten. Such cells' Young's moduli average about a fifth under the measured ones, so the speeds are probably a tenth low.", "longitudinal_and_transverse_speeds_km_per_s": [4.81, 2.46], "at_300_k_w_per_m_k": 0.91, "at_high_temperature_w_per_m_k": 1.0}, "thermodynamics": {"method": "Our harmonic sums over the same r²SCAN+rVV10 modes of our DFT code, at constant volume.", "known_error": "They weren't checked against measurements. They leave out anharmonicity, expansion, the glass transition and the configurational entropy.", "heat_capacity_j_per_g_k": {"100 K": 0.132, "150 K": 0.198, "200 K": 0.251, "250 K": 0.291, "300 K": 0.32, "400 K": 0.359, "500 K": 0.381, "600 K": 0.394}, "vibrational_entropy_at_300_k_j_per_k_and_mole_of_atoms": 19.6, "zero_point_energy_mev_per_atom": 70.2}, "vibrations": {"method": "Our sums over the same harmonic r²SCAN+rVV10 modes and Allen–Feldman diffusivities of our DFT code, with the cells pooled. A participation ratio is 1 where all atoms share a mode's energy equally.", "known_error": "They weren't checked against measurements. In four cells of various glasses, VASP's wavenumbers agreed within about 5 cm⁻¹ (root mean square). So small a cell describes the lowest band poorly, and overstates a localised mode's participation ratio.", "columns": ["per cent of the modes", "their mean diffusivity in mm²/s", "per cent of the conductivity at 300 K", "their mean participation ratio at Γ", "per cent of the infrared intensity at Γ, by the Born charges of every cell"], "by_wavenumber_per_cm": {"0 to 50": [1.9, 0.8, 6.0, 0.17, 0.1], "50 to 100": [7.4, 0.472, 13.9, 0.23, 0.8], "100 to 150": [9.2, 0.377, 13.5, 0.27, 1.4], "150 to 200": [8.7, 0.333, 10.9, 0.34, 3.5], "200 to 250": [8.4, 0.283, 8.7, 0.38, 5.1], "250 to 300": [7.6, 0.276, 7.3, 0.39, 9.3], "300 to 350": [7.2, 0.305, 7.2, 0.36, 11.1], "350 to 400": [6.8, 0.304, 6.4, 0.37, 10.0], "400 to 450": [7.0, 0.295, 5.9, 0.36, 11.4], "450 to 500": [6.7, 0.273, 4.9, 0.33, 9.5], "500 to 550": [5.7, 0.268, 3.7, 0.29, 8.2], "550 to 600": [5.1, 0.274, 3.1, 0.26, 8.4], "600 to 650": [4.4, 0.299, 2.6, 0.26, 5.8], "650 to 700": [3.7, 0.312, 2.1, 0.26, 5.1], "700 to 750": [2.8, 0.333, 1.5, 0.28, 3.0], "750 to 800": [2.7, 0.302, 1.2, 0.23, 2.1], "800 to 850": [2.3, 0.239, 0.7, 0.17, 2.3], "850 to 900": [1.3, 0.142, 0.2, 0.08, 1.3], "900 to 950": [0.8, 0.191, 0.2, 0.07, 1.1], "950 to 1000": [0.3, 0.042, 0.0, 0.04, 0.3]}}, "dielectric_response": {"method": "Perturbation theory in r²SCAN+rVV10 by our DFT code, on a shifted 2×2×2 mesh, with the ions' part from the harmonic modes at Γ. One soft mode can dominate that part in a cell, so these are medians over every cell.", "known_error": "These weren't themselves checked against measurements. In 356 oxide cells both constants were a median 2% above those of a method in VASP, whose static constant erred by about 25% against measured oxides. That one was 1.6 to 1.8 times too high for five of nine films with much La or Zr, and only 0.4 to 0.6 of the four highest measured constants, those of Nb₂O₅, SrTa₂O₆, LaLuO₃ and a bismuth borate.", "electronic_dielectric_constant": 4.62, "static_dielectric_constant": 21.4, "mean_born_charges_e": {"Hf": 5.18, "O": -2.51, "Ta": 5.89, "Ti": 4.93, "Zr": 5.19}}, "run_times": ["r²SCAN+rVV10 relaxation, perturbation theory with a field and Allen–Feldman sums in our DFT code, 6 runs (99 to 102 atoms): 607 to 748 s each on 16 vCPUs (AMD EPYC)."]}